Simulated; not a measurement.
{"formula": "LiH2Cl", "space_group": "Amm2", "property": "band gap", "method": {"name": "HSE06, without phonons or spin–orbit coupling, but for the values that name the coupling", "program": "dft"}, "notes": ["HSE06's band edges were sought on its k-mesh, at points where the ground state's bands lie at or near their edges, and where its own levels pointed to a narrower gap. So a place that symmetry doesn't fix is usually taken from those bands, and is only rough.", "Coordinates of k are in the reciprocal axes of the conventional cell."], "values": {"band_gap_eV": 7.79, "gap_type": "indirect", "valence_top_at": "near k = (0, 0.31, 1)", "conduction_bottom_at": "zone-boundary point k = (0, 0.5, 0.5)", "least_direct_gap_eV": 7.86, "least_direct_gap_at": "zone-boundary point k = (0, 0.5, 0.5)", "band_gap_with_spin_orbit_eV": 7.79}, "structure": {"cell": {"a": 4.955, "b": 4.033, "c": 6.729}, "sites": [["Li", "2a", 0, 0, 0], ["H", "4e", 0.5, 0.0927, 0.0257], ["Cl", "2a", 0, 0, 0.6605]], "relaxed_in": "r²SCAN+rVV10", "starting_structure": "a calculated one from the Alexandria database"}, "ground_state": {"method": "r²SCAN+rVV10", "program": "dft", "energy_above_hull_meV_per_atom": 74, "band_gap_eV": 6.88, "magnetic_order": "none"}, "notes_on_the_results": {"notes": ["Spin–orbit coupling doesn't change the gap in r²SCAN on this structure, and so is taken not to change HSE06's.", "The remaining notes are on the crystal's structure and ground state.", "The crystal's relaxation began in space group Pm with 4 atoms in the primitive cell, and ended within 0.03 Å of the higher symmetry of space group Amm2."], "on_the_method": {"known_error": "In our tests on 19 halides to which it gave over 6 eV, HSE06 was 2 eV narrower than the measured gap on average."}}, "run_times": {"this_property": ["HSE06 single point with band energies (4 atoms, 90 k-points, bands at 8 k-points): 5 s on 16 vCPUs (Intel Xeon).", "r²SCAN single point, 2 runs (4 atoms): 4 s (144 k-points) and 13 s (576 k-points) on 4 vCPUs (Intel Xeon).", "r²SCAN single point with band energies, 3 runs (4 atoms, 144 k-points): from 7 s (bands at 44 k-points) to 9 s (bands at 50 k-points) on 4 vCPUs (Intel Xeon), summing to 24 s.", "r²SCAN+SOC single point with band energies (4 atoms, 144 k-points, with a search for the band edges over many further k-points): 8 s on 16 vCPUs (Intel Xeon).", "Together these used 6.2 vCPU-minutes.", "Of these, the runs added for a study of the band edges with spin–orbit coupling (methods run: r²SCAN, r²SCAN+SOC) used 4.9 vCPU-minutes.", "A calculation may also rest on runs that weren't added for it."]}}